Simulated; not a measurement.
{"reaction": "[Ce(C₂H₃O₂)₂(H₂O)₆]⁺ + C₂H₃O₂⁻ ⇌ [Ce(C₂H₃O₂)₃(H₂O)₄] + 2 H₂O", "what": "Binding of C₂H₃O₂⁻, to give Ce(III) with 3 × acetate, at a net charge of 0", "ligand": {"name": "acetate", "as_a_neutral_molecule": "C₂H₄O₂", "SMILES_without_its_movable_protons,_and_with_its_donors_numbered": "[O-:1]C(C)=[O:2]"}, "about": "An equilibrium in water at 25 °C and infinite dilution, of the sort that decides what wet etches, cleans and polishes dissolve and keep in solution. A complex here has one central atom, and is given in its lowest form found, with whatever number of bound waters that has. Ions and ligands are crossed to fill series, so many of these species would really precipitate, polymerise or react further, or form too slowly to be seen, and none of that is considered.", "series": ["Binding of C₂H₃O₂⁻, to give M(III) with 3 × acetate, at a net charge of 0", "Binding of L, with a charge of −1, to give Ce(III) with 3 × L, at a net charge of 0", "Binding of C₂H₃O₂⁻, to give Ce(III) with n × acetate, at a net charge of +3 − n"], "method": {"solvent": "There are two models of the water, both inside a continuum. The fuller one gives each solute 12 explicit outer waters, beyond any that are bound to its centre. The other has no outer waters. The continuum has no hydrogen bonds, and hydrates small or highly charged ions too weakly, so without outer waters a reaction that neutralises charge is often too favourable by many powers of ten.", "structures": "The learned potential OrbMol-v2, with a cheap continuum and corrections from DFT, searched the number of bound waters, the donors, the protons' places, the shape and the conformation. The lowest forms were then relaxed in B3LYP-D4 by PySCF, in C-PCM water with SMD's radii, with def2-SVP on H to F, def2-TZVP on heavier atoms (less the main groups' f functions), and diffuse functions on N, chalcogens and halogens. They were ranked by their free energy in ωB97M-V, the main method, less 8 kJ/mol for each bound water, which is our estimate of its gain from outer waters. The lowest was given outer waters, as were any close second and any likely form with one or two more bound waters, which may last only among outer ones. The lowest of those was then taken, by that method and the potential's vibrations, or by DFT's own where those were in doubt. It's used in every method. The model with no outer waters uses the form from which that cluster was begun, which needn't be its own lowest. Except under its clusters, a species is described below as it is with no outer waters.", "outer_waters": "The learned potential searched about 250 arrangements of the outer waters on that form, and B3LYP-D4 relaxed the whole of the likeliest cluster in which the solute keeps its protons and ligands. Its vibrations are from one-sided differences of DFT's forces, less the potential's estimate of their anharmonic error. A solute X has the chemical potential of X(H₂O)₁₂, less that of (H₂O)₁₂ at a twelfth of the liquid's concentration. One minimum so stands for the liquid's many arrangements. Bound waters may come off as it relaxes, which leaves more than 12 outer ones, and those further ones are subtracted at water's own chemical potential. The solute's conformation isn't searched again among the waters, so it may keep an inner hydrogen bond that they would really open. A free ligand, or an ion with only water's ligands, usually has the mean of two or three independent searches. Any CCSD(T) value with outer waters is ωB97M-V's, plus what CCSD(T) changes in the reaction without them, in which each proton is for this counted as H₃O⁺ less H₂O. There is none if a species has another form among the waters.", "free_energies": "All methods share the terms for nuclear motion: a rigid rotor with B3LYP-D4's unscaled harmonic vibrations, from differences of its forces, with Grimme's free-rotor entropy for modes under about 100 cm⁻¹. Small imaginary wavenumbers, which waters' nearly free turns often give, count as real. The terms include the spin's multiplicity and the symmetry number, which for a complex and its clusters is that of its donors on the nearest ideal polyhedron, halved if it's chiral and its ligand isn't. A linear complex has the whole molecule's, if that is larger. Other forms, conformers and orbital degeneracy aren't counted. Solutes are at 1 mol/L, and water is the pure liquid.", "stand_ins": "So it searched again, with a closed-shell element standing in for the centre, for the forms and outer waters of [Ce(C₂H₃O₂)₂(H₂O)₆]⁺, and for the forms and outer waters of [Ce(C₂H₃O₂)₃(H₂O)₄]. DFT relaxed both results with the real element, and the second was taken if it was clearly lower or a new form.", "energies": "Final energies are single points by PySCF, in the def2-TZVPD basis with density fitting, in SMD's continuum of water at 25 °C, with SMD18's radii for Br and I and at least 2 Å for each metal. Elements past Kr have def2's scalar-relativistic core potentials, and there is no other relativity, no spin–orbit coupling and no counterpoise correction. The second continuum is C-PCM, with 1.2 times the van der Waals radii (1.32 Å for H, and at least 2.4 Å for metals) and no surface tensions. The values in a vacuum are on the same structures. There most ions with two or more negative charges don't bind their last electrons, which only the basis holds in. Ce has def2-TZVP, with no diffuse functions. Open shells are unrestricted. Several fillings of the centre's open shell were tried where its levels lie close. ", "water": "With outer waters, a water molecule's chemical potential is the step from (H₂O)₁₂ to (H₂O)₁₃, by the means of about 16 searches of each. Without them, it's that of one molecule in the continuum, at 55.34 mol/L.", "properties": "Charges, spins and Wiberg's bond orders are of ωB97M-V's orbitals in SMD, in intrinsic atomic orbitals that are built on the free atoms' Hartree–Fock orbitals. The frontier levels are that calculation's too, where the lowest empty one is often a diffuse state, and the dipole is about the centre of mass.", "tests": "Of 464 species that were searched again with twice the starts, 13 came out over 14 kJ/mol lower with outer waters, which is 2.5 powers of ten in a constant, and 13 as much higher. The largest fall was 25 kJ/mol. Of 925 searches of outer waters on ions that had several, 1 ended over 25 kJ/mol above their middle one, or the lower of two. Such a stray is left out, but wouldn't be noticed in a complex with a ligand, which nearly always has only one. In 189 reactions with no outer waters, ωB97M-V/def2-QZVPPD was 2.9 kJ/mol from the main method on average (4.2% of their free energies' mean size). In 189 reactions with no outer waters, ωB97M-V by Psi4 was 0.9 kJ/mol from the main method on average (1.3% of their free energies' mean size).", "runs": "The runs below include those on rival forms, whose warnings needn't apply to the forms that are used."}, "results": [{"model": "with 12 outer waters", "equation": "[Ce(C₂H₃O₂)₂(H₂O)₆]⁺ + C₂H₃O₂⁻ ⇌ [Ce(C₂H₃O₂)₃(H₂O)₄] + 2 H₂O", "known_error": "Against 553 binding constants that were measured, or follow from measured constants, ωB97M-V's values with 12 outer waters were 2.5 powers of ten off on average (50% of their mean size), with a mean error of +1.8. The other methods' average misses were: PBE0-D3(BJ) 3.3, r²SCAN-D4 2.9, CCSD(T) 2.5 (on 131). Between like-charged cases that differ only in the ion or the ligand, the 2741 changes were off by 67% of their measured mean size, and 92% of the 1754 of a power of ten or more had the right sign. Within one oxidation state, the 2708 changes were off by 67% of their measured mean size, and 92% of the 1736 of a power of ten or more had the right sign. The check of ωB97M-V, whose marks were 2 powers of ten, 50% and 85%, was missed. For the 270 with a ligand that we class, like this one, as binding by one donor, the mean error was +0.3, with a standard deviation of 1.9. For the 47 with this case's charges, the mean error was +0.0, with a standard deviation of 2.1. For the 12 with this ion, the mean error was +1.8, with a standard deviation of 2.0. For the 17 with this ligand, the mean error was +0.6, with a standard deviation of 1.3.", "scatter": "Independent searches of one solute's outer waters scatter by about 6 kJ/mol, which here is a standard deviation of about 1.5 in the value.", "log₁₀ K of binding": {"ωB97M-V": 0.9, "PBE0-D3(BJ)": 0.4, "r²SCAN-D4": 1.0}, "agreement": "The 3 methods agree in sign, and span 0.6. They share the structures and the model of the water, whose errors aren't in that spread."}, {"model": "with no outer waters", "equation": "[Ce(C₂H₃O₂)₂(H₂O)₆]⁺ + C₂H₃O₂⁻ ⇌ [Ce(C₂H₃O₂)₃(H₂O)₄] + 2 H₂O", "known_error": "Against 553 binding constants that were measured, or follow from measured constants, ωB97M-V's values with no outer waters were 9.3 powers of ten off on average (185% of their mean size), with a mean error of +9.3. The other methods' average misses were: PBE0-D3(BJ) 10.0, r²SCAN-D4 10.1, LC-ωPBE-D3(BJ) 10.4, CCSD(T) 9.1 (on 188). Between like-charged cases that differ only in the ion or the ligand, the 2741 changes were off by 121% of their measured mean size, and 93% of the 1754 of a power of ten or more had the right sign. Within one oxidation state, the 2708 changes were off by 120% of their measured mean size, and 93% of the 1736 of a power of ten or more had the right sign. The check of ωB97M-V, whose marks were 2 powers of ten, 50% and 85%, was missed. For the 270 with a ligand that we class, like this one, as binding by one donor, the mean error was +6.9, with a standard deviation of 5.1. For the 47 with this case's charges, the mean error was +7.4, with a standard deviation of 4.2. For the 12 with this ion, the mean error was +8.8, with a standard deviation of 4.4. For the 17 with this ligand, the mean error was +5.8, with a standard deviation of 2.4.", "log₁₀ K of binding": {"ωB97M-V": 5.1, "PBE0-D3(BJ)": 5.0, "r²SCAN-D4": 5.6, "LC-ωPBE-D3(BJ)": 5.4}, "agreement": "The 4 methods agree in sign, and span 0.6, or 12% of ωB97M-V's value. They share the structures and the model of the water, whose errors aren't in that spread.", "in_another_continuum": {"ωB97M-V in C-PCM": 9.3}}], "free_energy's_parts_kJ_per_mol": {"ωB97M-V energy in a vacuum": -428.4, "ωB97M-V SMD solvation": 409.7, "B3LYP-D4 nuclear motion, with spin and symmetry": -10.1, "total with no outer waters": -28.8, "ωB97M-V change to the model with outer waters": 23.9, "total with 12 outer waters": -5.0}, "species": [{"species": "[Ce(C₂H₃O₂)₂(H₂O)₆]⁺", "spin": "doublet", "spins_tried": ["doublet"], "ωB97M-V_⟨S²⟩": 0.75, "coordination_number": 9, "shape": "capped square antiprismatic", "bonds_to_the_centre": [{"donor": "carboxyl O of C₂H₃O₂", "B3LYP-D4_lengths_Å": [2.524, 2.544, 2.586], "ωB97M-V_bond_orders": [0.37, 0.33, 0.3]}, {"donor": "H₂O", "B3LYP-D4_lengths_Å": [2.601, 2.604, 2.607, 2.624, 2.634, 2.64], "ωB97M-V_bond_orders": [0.29, 0.29, 0.28, 0.28, 0.28, 0.26]}], "ωB97M-V_charges_e": {"Ce": 1.43, "C₂H₃O₂, on average": -0.62, "H₂O, on average": 0.13}, "ωB97M-V_spin_on_the_centre": 1.01, "most_positive_proton": {"on": "O", "ωB97M-V_charge_e": 0.427, "B3LYP-D4_bond_length_Å": 0.97}, "ωB97M-V_levels_eV": {"highest filled": -8.78, "lowest empty": 0.36}, "ωB97M-V_dipole_D": 10.64, "ωB97M-V_SMD_solvation_energy_kJ_per_mol": -355.2, "B3LYP-D4_zero_point_energy_kJ_per_mol": 640.7, "symmetry_number": 0.5, "searched": {"relaxations by the learned potential": 1240, "constitutions ranked by DFT": 174, "forms that DFT began to relax": 24}, "other_forms": [{"form": "[Ce(C₂H₃O₂)₂(H₂O)₅]⁺", "spin": "doublet", "shape": "tricapped trigonal prismatic", "donors": {"carboxyl O of C₂H₃O₂": 4, "H₂O": 5}, "free_energy_above_it_with_no_outer_waters_kJ_per_mol": {"ωB97M-V": -5.2, "PBE0-D3(BJ)": -3.8, "r²SCAN-D4": -1.3, "LC-ωPBE-D3(BJ)": -9.3}}, {"form": "[Ce(C₂H₃O₂)₂(H₂O)₆]⁺", "spin": "doublet", "shape": "bicapped square antiprismatic", "donors": {"carboxyl O of C₂H₃O₂": 4, "H₂O": 6}, "free_energy_above_it_with_no_outer_waters_kJ_per_mol": {"ωB97M-V": 6.6, "PBE0-D3(BJ)": 14.8, "r²SCAN-D4": 7.4, "LC-ωPBE-D3(BJ)": 11.1}}], "forms_compared_with_outer_waters": {"about": "Each is from its own search, and as DFT left it. Their free energies are by ωB97M-V and the learned potential's vibrations, and are unsure by about 10 kJ/mol. ", "forms": [{"form": "[Ce(C₂H₃O₂)₂(H₂O)₆]⁺", "spin": "doublet", "shape": "capped square antiprismatic", "donors": {"carboxyl O of C₂H₃O₂": 3, "H₂O": 6}, "free_energy_kJ_per_mol": 0}, {"form": "[Ce(C₂H₃O₂)₂(H₂O)₅]⁺", "spin": "doublet", "shape": "capped square antiprismatic", "donors": {"carboxyl O of C₂H₃O₂": 4, "H₂O": 5}, "free_energy_kJ_per_mol": 6}]}, "its_clusters_with_outer_waters": [{"hydrogen_bonds_given_to_the_outer_waters": 9, "hydrogen_bonds_taken_from_them": 10, "ωB97M-V_charge_on_them_e": -0.02, "B3LYP-D4_bonds_to_the_centre_Å": {"carboxyl O of C₂H₃O₂": [2.585, 2.597, 2.646], "H₂O": [2.587, 2.61, 2.618, 2.62, 2.626, 2.636]}, "ωB97M-V_chemical_potential_less_that_with_no_outer_waters_kJ_per_mol": -12.1}]}, {"species": "C₂H₃O₂⁻", "spin": "singlet", "ωB97M-V_most_negative_donor's_charge_e": -0.8, "ωB97M-V_levels_eV": {"highest filled": -9.431, "lowest empty": 1.207}, "ωB97M-V_dipole_D": 5.56, "ωB97M-V_SMD_solvation_energy_kJ_per_mol": -301.2, "B3LYP-D4_zero_point_energy_kJ_per_mol": 126.5, "symmetry_number": 1, "searched": {"relaxations by the learned potential": 132, "constitutions ranked by DFT": 1, "forms that DFT began to relax": 1}, "its_clusters_with_outer_waters": [{"hydrogen_bonds_given_to_the_outer_waters": 0, "hydrogen_bonds_taken_from_them": 5, "ωB97M-V_charge_on_them_e": -0.38, "ωB97M-V_chemical_potential_less_that_with_no_outer_waters_kJ_per_mol": -10.3}, {"hydrogen_bonds_given_to_the_outer_waters": 0, "hydrogen_bonds_taken_from_them": 6, "ωB97M-V_charge_on_them_e": -0.39, "ωB97M-V_chemical_potential_less_that_with_no_outer_waters_kJ_per_mol": -15.6}, {"hydrogen_bonds_given_to_the_outer_waters": 0, "hydrogen_bonds_taken_from_them": 5, "ωB97M-V_charge_on_them_e": -0.39, "ωB97M-V_chemical_potential_less_that_with_no_outer_waters_kJ_per_mol": -14.6}]}, {"species": "[Ce(C₂H₃O₂)₃(H₂O)₄]", "spin": "doublet", "spins_tried": ["doublet"], "ωB97M-V_⟨S²⟩": 0.75, "coordination_number": 9, "shape": "distorted tricapped trigonal prismatic", "bonds_to_the_centre": [{"donor": "carboxyl O of C₂H₃O₂", "B3LYP-D4_lengths_Å": [2.443, 2.551, 2.57, 2.594, 2.63], "ωB97M-V_bond_orders": [0.43, 0.33, 0.32, 0.29, 0.27]}, {"donor": "H₂O", "B3LYP-D4_lengths_Å": [2.597, 2.628, 2.651, 2.674], "ωB97M-V_bond_orders": [0.3, 0.26, 0.26, 0.25]}], "ωB97M-V_charges_e": {"Ce": 1.38, "C₂H₃O₂, on average": -0.62, "H₂O, on average": 0.12}, "ωB97M-V_spin_on_the_centre": 1.01, "most_positive_proton": {"on": "O", "ωB97M-V_charge_e": 0.424, "B3LYP-D4_bond_length_Å": 0.97}, "ωB97M-V_levels_eV": {"highest filled": -8.5, "lowest empty": 0.438}, "ωB97M-V_dipole_D": 7.92, "ωB97M-V_SMD_solvation_energy_kJ_per_mol": -185.1, "B3LYP-D4_zero_point_energy_kJ_per_mol": 643.5, "symmetry_number": 0.5, "searched": {"relaxations by the learned potential": 384, "constitutions ranked by DFT": 56, "forms that DFT began to relax": 18}, "other_forms": [{"form": "[Ce(C₂H₃O₂)₃(H₂O)₅]", "spin": "doublet", "shape": "capped square antiprismatic", "donors": {"carboxyl O of C₂H₃O₂": 4, "H₂O": 5}, "free_energy_above_it_with_no_outer_waters_kJ_per_mol": {"ωB97M-V": 10.4, "PBE0-D3(BJ)": 8.8, "r²SCAN-D4": 7.5, "LC-ωPBE-D3(BJ)": 13.5}}, {"form": "[Ce(C₂H₃O₂)₃(H₂O)₅]", "spin": "doublet", "shape": "square antiprismatic", "donors": {"carboxyl O of C₂H₃O₂": 3, "H₂O": 5}, "free_energy_above_it_with_no_outer_waters_kJ_per_mol": {"ωB97M-V": 10.7, "PBE0-D3(BJ)": 2.4, "r²SCAN-D4": 6.5, "LC-ωPBE-D3(BJ)": 9.4}}], "B3LYP-D4_harmonic_wavenumbers_cm⁻¹": "8i 28 30 39 41 44 50 55 56 69 72 79 81 89 100 110 116 119 122 127 132 139 140 148 156 171 178 186 207 222 230 242 262 282 334 338 365 366 407 409 468 469 491 517 612 614 619 651 674 680 920 949 950 1008 1014 1014 1022 1045 1047 1048 1340 1345 1346 1398 1398 1403 1422 1422 1426 1447 1478 1481 1525 1530 1544 1559 1567 1574 1599 3041 3041 3041 3050 3122 3125 3126 3158 3162 3162 3754 3757 3760 3807 3834 3838 3839", "B3LYP-D4_atoms_Å": "Ce 0.000 0.000 0.000; O 0.784 -1.784 1.676; C 0.647 -1.042 2.701; C 0.878 -1.617 4.076; O 0.287 0.168 2.572; H -0.087 -2.000 4.452; H 1.228 -0.842 4.772; H 1.587 -2.454 4.041; O 0.797 2.081 -1.398; C 0.188 2.900 -0.646; C 0.297 4.384 -0.894; O -0.493 2.479 0.344; H 0.576 4.594 -1.934; H -0.644 4.891 -0.637; H 1.085 4.783 -0.234; O -3.754 0.056 -0.819; C -3.477 -0.045 0.406; C -4.598 -0.124 1.422; O -2.286 -0.089 0.858; H -5.584 -0.057 0.947; H -4.482 0.690 2.155; H -4.518 -1.073 1.976; O -0.802 -2.403 -0.779; O 1.603 -0.958 -1.849; O -1.470 0.153 -2.136; O 2.525 0.668 0.576; H -2.389 0.155 -1.729; H -1.568 -2.364 -1.374; H 2.547 -0.866 -1.646; H 2.718 1.471 0.066; H 2.601 0.936 1.505; H -1.088 -2.960 -0.038; H 1.455 -1.912 -1.947; H -1.355 1.023 -2.546", "forms_compared_with_outer_waters": {"about": "Each is from its own search, and as DFT left it. Their free energies are by ωB97M-V and the learned potential's vibrations, and are unsure by about 10 kJ/mol. ", "forms": [{"form": "[Ce(C₂H₃O₂)₃(H₂O)₄]", "spin": "doublet", "shape": "tricapped trigonal prismatic", "donors": {"carboxyl O of C₂H₃O₂": 5, "H₂O": 4}, "free_energy_kJ_per_mol": 0}, {"form": "[Ce(C₂H₃O₂)₃(H₂O)₅]", "spin": "doublet", "shape": "capped square antiprismatic", "donors": {"carboxyl O of C₂H₃O₂": 4, "H₂O": 5}, "free_energy_kJ_per_mol": 12}]}, "its_clusters_with_outer_waters": [{"hydrogen_bonds_given_to_the_outer_waters": 7, "hydrogen_bonds_taken_from_them": 9, "ωB97M-V_charge_on_them_e": -0.08, "B3LYP-D4_bonds_to_the_centre_Å": {"carboxyl O of C₂H₃O₂": [2.501, 2.553, 2.561, 2.688, 2.699], "H₂O": [2.56, 2.578, 2.621, 2.637]}, "ωB97M-V_chemical_potential_less_that_with_no_outer_waters_kJ_per_mol": -19.8}], "the_first_cluster's_B3LYP-D4_atoms_Å": "Ce 0.000 0.000 0.000; O 1.424 -1.586 1.637; C 0.830 -1.128 2.673; C 1.212 -1.655 4.030; O -0.054 -0.235 2.549; H 1.209 -2.756 4.016; H 0.537 -1.283 4.810; H 2.242 -1.334 4.255; O -0.147 2.260 -1.179; C -0.144 3.016 -0.155; C -0.147 4.510 -0.335; O -0.103 2.503 1.002; H -0.742 4.794 -1.214; H -0.519 5.017 0.564; H 0.893 4.830 -0.513; O -3.620 0.404 -1.528; C -3.287 1.042 -0.477; C -3.934 2.378 -0.201; O -2.400 0.624 0.320; H -4.913 2.465 -0.690; H -3.270 3.156 -0.616; H -4.022 2.556 0.880; O -1.292 -2.187 0.320; O 1.545 -1.234 -1.653; O -1.179 -0.499 -2.306; O 2.444 0.925 0.209; H -2.124 -0.290 -2.108; H -2.105 -2.340 -0.219; H 2.454 -1.440 -1.326; H 2.741 1.490 -0.554; H 2.512 1.484 1.018; H -0.722 -2.984 0.249; H 1.139 -2.047 -2.032; H -0.910 0.201 -2.941; O 0.756 -4.045 0.504; H 1.257 -4.116 -0.322; H 1.121 -3.248 0.948; O 5.472 0.389 -2.348; H 5.089 -0.261 -1.720; H 5.112 0.134 -3.228; O 1.839 0.617 -3.693; H 0.964 0.983 -3.930; H 1.668 -0.059 -2.995; O 4.030 -1.184 -0.527; H 4.146 -1.831 0.206; H 3.577 -0.417 -0.103; O -3.466 1.894 -3.857; H -3.634 1.357 -3.046; H -3.884 1.398 -4.578; O -3.650 -2.358 -1.075; H -3.718 -1.397 -1.280; H -3.568 -2.790 -1.939; O 4.246 -0.085 -4.816; H 4.199 -1.006 -5.115; H 3.328 0.140 -4.535; O 3.351 2.211 -1.983; H 4.189 1.700 -2.072; H 2.760 1.774 -2.640; O -0.687 1.857 -3.795; H -0.536 2.225 -2.893; H -1.662 1.907 -3.932; O -0.187 -3.009 -2.834; H -0.559 -3.642 -2.201; H -0.709 -2.183 -2.701; O 2.195 2.484 2.472; H 2.666 3.331 2.469; H 1.317 2.675 2.068; O 3.903 -2.746 1.764; H 2.987 -2.377 1.816; H 3.782 -3.700 1.652"}], "run_times": ["a search by a learned potential (OrbMol-v2, with a cheap continuum), with single points by B3LYP-D4 in C-PCM water in PySCF (39 atoms): 1,544 s on 16 vCPUs (AMD EPYC).", "relaxation of the likeliest forms by B3LYP-D4 in C-PCM water, in PySCF, 5 runs (33 to 36 atoms): 814 to 4,690 s each on 16 vCPUs (AMD EPYC).", "a search by a learned potential (OrbMol-v2, with a cheap continuum), with single points and forces by B3LYP-D4 in C-PCM water in PySCF, 3 runs (36 to 40 atoms): 2,840 to 4,698 s each on 16 vCPUs (AMD EPYC).", "a search by a learned potential (OrbMol-v2, with a cheap continuum and a closed-shell stand-in for the centre), with single points by B3LYP-D4 in C-PCM water in PySCF (36 atoms): 2,073 s on 16 vCPUs (AMD EPYC).", "a search by a learned potential (OrbMol-v2, with a cheap continuum and a closed-shell stand-in for the centre), with single points and forces by B3LYP-D4 in C-PCM water in PySCF, 3 runs (36 to 40 atoms): 3,692 to 3,879 s each on 16 vCPUs (AMD EPYC).", "a search by a learned potential (OrbMol-v2, with a cheap continuum), with single points by B3LYP-D4 in C-PCM water in PySCF, 2 runs (3 to 7 atoms): 18 to 34 s each on 8 vCPUs (AMD EPYC, Intel Xeon).", "relaxation of the likeliest forms by B3LYP-D4 in C-PCM water, in PySCF, 2 runs (3 to 7 atoms): 17 to 29 s each on 4 vCPUs (AMD EPYC).", "vibrations by B3LYP-D4 in C-PCM water, in PySCF, 2 runs (3 to 7 atoms): 5 to 31 s each on 4 vCPUs (AMD EPYC).", "def2-TZVPD single points in PySCF, in four functionals in SMD water, and in ωB97M-V also in C-PCM and a vacuum, 2 runs (3 to 7 atoms): 11 to 64 s each on 4 vCPUs (AMD EPYC).", "def2-TZVPD single points in PySCF, in four functionals in SMD water, and in ωB97M-V also in C-PCM and a vacuum, 10 runs (24 to 33 atoms): 816 to 2,471 s each on 8 vCPUs (AMD EPYC, Intel Xeon).", "def2-TZVPD single points in PySCF, in four functionals in SMD water, and in ωB97M-V also in C-PCM and a vacuum, 6 runs (34 to 40 atoms): 1,316 to 1,978 s each on 16 vCPUs (AMD EPYC, Intel Xeon).", "vibrations by B3LYP-D4 in C-PCM water, in PySCF, 11 runs (30 to 37 atoms): 884 to 2,134 s each on 32 vCPUs (AMD EPYC, Intel Xeon).", "a search of outer waters by a learned potential (OrbMol-v2, with a cheap continuum), 7 runs (43 to 73 atoms): 577 to 2,199 s each on 32 vCPUs (AMD EPYC).", "relaxation with outer waters by B3LYP-D4 in C-PCM water, in PySCF, 8 runs (66 to 73 atoms): 1,999 to 7,007 s each on 32 vCPUs (AMD EPYC, Intel Xeon).", "a search of outer waters by a learned potential (OrbMol-v2, with a cheap continuum), with a closed-shell stand-in for the centre, 4 runs (66 to 73 atoms): 1,606 to 3,240 s each on 32 vCPUs (AMD EPYC, Intel Xeon).", "def2-TZVPD single points in PySCF, in three functionals in SMD water, 3 runs (69 to 73 atoms): 2,042 to 2,411 s each on 60 vCPUs (AMD EPYC, Intel Xeon).", "def2-TZVPD single points in PySCF, in three functionals in SMD water (66 atoms): 2,432 s on 32 vCPUs (Intel Xeon).", "vibrations with outer waters by B3LYP-D4 in C-PCM water, in PySCF, 20 runs (43 to 70 atoms): 1,061 to 7,412 s each on 32 vCPUs (AMD EPYC, Intel Xeon).", "relaxation with outer waters by B3LYP-D4 in C-PCM water, in PySCF, 3 runs (43 atoms): 378 to 845 s each on 16 vCPUs (AMD EPYC).", "def2-TZVPD single points in PySCF, in three functionals in SMD water, 3 runs (43 atoms): 897 to 1,159 s each on 8 vCPUs (AMD EPYC).", "relaxation of the likeliest forms by B3LYP-D4 in C-PCM water, in PySCF, 2 runs (40 atoms): 4,204 to 4,674 s each on 32 vCPUs (Intel Xeon)."]}